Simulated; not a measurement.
{"formula": "Na2Te2O5", "space_group": "C2/c", "property": "surface energy and band edges", "of": {"face": "(1 0 0)", "termination": "O, with NaO at 0.13 Å beneath it as cut"}, "method": {"name": "r²SCAN on a slab, with HSE06 for the band edges that are marked so", "program": "dft", "known_error": "In our tests on ten faces, ionisation energies were on average 0.4 eV off in HSE06 and 0.8 in r²SCAN, and up to 1.1 and 1.7 too low (MgO), and seven faces' affinities 0.3 and 0.4 eV off on average, and up to 0.9 and 1.2; the surface energy is untested."}, "notes": ["The band edges are the crystal's own, and leave out the face's states in the gap.", "The cut breaks 8.4 Na–O (2.43 Å) and 8.4 Te–O (2.44 Å) bonds per nm², for the two new faces together.", "The slab is bare and stoichiometric. A learned potential (PET-OMat) chose its cut and starting positions, from which r²SCAN relaxed it, with its middle held. A reconstruction may have been missed.", "The values leave out spin–orbit coupling.", "The remaining notes are on the crystal's structure and ground state.", "The gap in r²SCAN is typically 20 to 30% too narrow, by our tests."], "structure": {"cell": {"a": 23.513, "b": 4.894, "c": 9.741, "beta": 102.63}, "sites": [["Na", "8f", 0.0511, 0.0174, 0.4111], ["Na", "8f", 0.1709, 0.0068, 0.706], ["Te", "8f", 0.06, 0.4954, 0.1779], ["Te", "8f", 0.1896, 0.4114, 0.4537], ["O", "8f", 0.046, 0.47, 0.861], ["O", "8f", 0.0523, 0.1194, 0.1549], ["O", "8f", 0.1459, 0.4958, 0.248], ["O", "8f", 0.1475, 0.0989, 0.4621], ["O", "8f", 0.2469, 0.252, 0.3654]], "relaxed_in": "r²SCAN", "starting_structure": "a measured one from the Crystallography Open Database", "slab": {"atoms": 72, "thickness_A": 22.9, "surface_cell": {"a": 4.89, "b": 9.74, "gamma": 90.0}}}, "values": {"surface_energy_J_per_m2": 0.31, "ionisation_energy_eV": 5.7, "electron_affinity_eV": 2.33, "ionisation_energy_hse06_eV": 6.16, "electron_affinity_hse06_eV": 2.08, "gap_at_face_eV": 3.1, "filled_surface_states_above_valence_top_eV": 0.28, "tensile_surface_stress_averaged_over_directions_N_per_m": 0.7, "outer_atoms_move_out_from_slab_middle_A": {"O": 0.04}}, "ground_state": {"method": "r²SCAN", "program": "dft", "energy_above_hull_meV_per_atom": 0, "magnetic_order": "none"}, "run_times": {"this_property": ["The learned potential PET-OMat, first guess at the structure, which DFT may not use (36 atoms): 12 s on 4 vCPUs (AMD EPYC).", "The learned potential PET-OMat, screening and relaxations of candidate slabs, 4 runs: from 79 s (at most 128 atoms, 1 face) to 14 min (at most 128 atoms, 12 faces) on 16 vCPUs, summing to 22 min.", "r²SCAN relaxation in a fixed cell, 5 runs (cell with vacuum): from 25 s (36 atoms, 8 k-points, 7 steps) to 1.9 min (108 atoms, 8 k-points, 3 steps) on 16 vCPUs (Intel Xeon), summing to 5.7 min.", "r²SCAN single point, 7 runs: from 11 s (36 atoms, 15 k-points, cell with vacuum) to 66 s (108 atoms, 10 k-points, cell with vacuum) on 16 vCPUs, summing to 3.9 min.", "r²SCAN single point, 3 runs (36 atoms): from 25 s (30 k-points) to 66 s (36 k-points) on 4 vCPUs (Intel Xeon), summing to 2.3 min.", "r²SCAN single point with band energies, 2 runs (cell with vacuum): 35 s (72 atoms, 15 k-points, bands at 18 k-points) and 2.7 min (108 atoms, 10 k-points, bands at 22 k-points) on 16 vCPUs.", "r²SCAN single point with band energies, 2 runs (36 atoms, bands at 1 k-point): 27 s (10 k-points) and 27 s (15 k-points) on 4 vCPUs (Intel Xeon).", "HSE06 single point with band energies (36 atoms, 10 k-points, bands at 4 k-points): 51 s on 16 vCPUs (Intel Xeon).", "HSE06 single point, 2 runs (cell with vacuum): 2.1 min (36 atoms, 6 k-points) and 3.0 min (72 atoms, 3 k-points) on 16 vCPUs (Intel Xeon).", "Together these used 11 vCPU-hours.", "These runs were for 3 cuts of its faces together."]}}